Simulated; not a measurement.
{"material": "amorphous La₀.₉Si₀.₁O₁.₅₅ on Si", "family": "amorphous insulators on silicon, germanium and other cubic channels", "design": {"channel": "Si", "host": "La", "guest": "Si", "share": 0.1, "nitrogen": 0}, "what": "one periodic stack of amorphous La₀.₉Si₀.₁O₁.₅₅ and Si(001), with two interfaces", "formula": "La36O78Si92", "method": "A stack is periodic, with two abrupt interfaces on Si(001), and has no native oxide, interlayer, hydrogen or fixed charge. The insulator has just enough extra anions to take the electrons of the faces' cut bonds. The insulator was melted and quenched between the faces by the learned potential PET-MAD, with every mass set to 25 u, under restraints that keep the channel whole, its back bonds free of anions, the anions apart and the film unpolarised. Then r²SCAN relaxed it for up to about eight steps at one k-point, with the channel's inner planes held, and lined up the two sides by the potentials at their atoms. The insulator's edges are medians over 6 cells of the glass alone, which PET-MAD quenched and r²SCAN relaxed. They are from PBE0 with 1/ε∞ of exact exchange, in one snapshot of PET-MAD's zero-point and 300 K vibrations. The channel's edges are HSE06's at r²SCAN's lattice, with the valence edge raised as spin–orbit coupling raises r²SCAN's. The code is our DFT code, but for the channel's lattice and spin–orbit shift and the glass's ε∞, which are VASP's.", "check_against_measurements": {"summary": "This method failed its check, against internal photoemission from one group on 12 channels and photoemission from seven groups on silicon. Between channels, a change in the insulator's conduction edge over the channel's valence edge was 0.68 eV off (root mean square), where 0.5 was allowed and predicting no change gives 0.70. A change of insulator was 0.69 eV off for electrons, against 0.64, and 0.87 for holes, against 0.92. Without silica, both were about twice as far off as predicting no change. Against internal photoemission, the conduction edges of insulators other than silica lay 0.5 eV too low on silicon, on average, and 0.5 eV too high on germanium. Barriers for holes were 0.7 eV too high on average, and Al₂O₃'s and HfO₂'s on silicon 0.9 to 2.3 eV too high. Nine of the alloy channels weren't compared, SiGe among them. The channel's gap, which the barrier for electrons subtracts, is unchecked, as are the density, the permittivity and the bonds.", "properties": {}}, "caveats": ["The potential feels no long-range field, and it sets where the ions near the interface end up, and so the interface's dipole. Melting eight pairs again in r²SCAN moved their mean barriers by up to 0.7 eV, and the standard errors leave that out.", "A stack has a gap if r²SCAN gives it over 0.3 eV at its one k-point. The others are averaged in, and the mean is unsound if they are the majority.", "By our own rule, a cell is partly crystallised if its cations' strongest Bragg peak is over half a perfect crystal's. Glassy ones have 0.15 to 0.4 of it, and some lie between.", "The hybrid's gaps of these glasses can miss those of real films by about 2 eV either way. Silica's is 9.9 eV against a measured 8.9 (Afanas'ev and Stesmans, 2000)."], "against_photoemission": "This very pair wasn't compared. In the check's AlLaO₃ on Si, the insulator's conduction edge over the channel's valence edge is within 0.1 eV of one group's measured value, and the barrier for holes is 0.36 eV above what follows from that group's gap of the insulator. In the check's LaLuO₃ on Si, the insulator's conduction edge over the channel's valence edge is 0.12 eV below one group's measured value, and the barrier for holes is 0.21 eV above what follows from that group's gap of the insulator. In the check's LaScO₃ on Si, the insulator's conduction edge over the channel's valence edge is 0.18 eV below one group's measured value, and the barrier for holes is within 0.1 eV of what follows from that group's gap of the insulator. This design may miss by another amount.", "this_stack": {"electron_barrier_ev": 1.956, "hole_barrier_ev": 2.366, "r2scan_gap_at_one_k_point_ev": 1.224}, "mean_of_all_stacks": {"electron_barrier_ev": 1.986, "hole_barrier_ev": 2.338, "percent_with_a_gap": 100.0}, "partly_crystallised": false, "strongest_bragg_peak_of_the_cations": 0.389, "mean_atom_of_the_channel_faces": {"bonds_to_insulator_anions": 2.0, "bonds_to_insulator_cations": 0.0, "bonds_along_the_face": 0.0, "share_with_under_four_bonds": 0.0}, "largest_force_left_ev_angstrom": 0.118, "quench_ps": 13.8, "structure_from_learned_potential": {"lattice_angstrom": [[10.88, 0.0, 0.0], [0.0, 10.88, 0.0], [0.0, 0.0, 31.642]], "sites_fractional": [["Si", 0.0184, 0.0117, 0.4249], ["Si", 0.2297, 0.2232, 0.4299], ["Si", 0.0258, 0.526, 0.4353], ["Si", 0.2294, 0.7392, 0.4314], ["Si", 0.5254, 0.0216, 0.4344], ["Si", 0.7369, 0.2284, 0.4297], ["Si", 0.5232, 0.5283, 0.4327], ["Si", 0.7364, 0.7328, 0.4306], ["Si", 0.125, 0.3764, 0.3901], ["Si", 0.3801, 0.122, 0.3892], ["Si", 0.128, 0.8723, 0.3845], ["Si", 0.377, 0.6299, 0.3893], ["Si", 0.6271, 0.3779, 0.3904], ["Si", 0.8745, 0.1237, 0.3853], ["Si", 0.6279, 0.8782, 0.3893], ["Si", 0.8787, 0.6218, 0.3898], ["Si", 0.001, 0.2538, 0.3445], ["Si", 0.2544, 0.0009, 0.3439], ["Si", 0.9969, 0.7485, 0.344], ["Si", 0.2526, 0.5001, 0.3458], ["Si", 0.5002, 0.2538, 0.3457], ["Si", 0.7501, 0.9979, 0.3436], ["Si", 0.5004, 0.7539, 0.3452], ["Si", 0.7521, 0.4992, 0.3454], ["Si", 0.125, 0.125, 0.3009], ["Si", 0.375, 0.375, 0.3009], ["Si", 0.125, 0.625, 0.3009], ["Si", 0.375, 0.875, 0.3009], ["Si", 0.625, 0.125, 0.3009], ["Si", 0.875, 0.375, 0.3009], ["Si", 0.625, 0.625, 0.3009], ["Si", 0.875, 0.875, 0.3009], ["Si", 0.0, 0.0, 0.2579], ["Si", 0.25, 0.25, 0.2579], ["Si", 0.0, 0.5, 0.2579], ["Si", 0.25, 0.75, 0.2579], ["Si", 0.5, 0.0, 0.2579], ["Si", 0.75, 0.25, 0.2579], ["Si", 0.5, 0.5, 0.2579], ["Si", 0.75, 0.75, 0.2579], ["Si", 0.125, 0.375, 0.2149], ["Si", 0.375, 0.125, 0.2149], ["Si", 0.125, 0.875, 0.2149], ["Si", 0.375, 0.625, 0.2149], ["Si", 0.625, 0.375, 0.2149], ["Si", 0.875, 0.125, 0.2149], ["Si", 0.625, 0.875, 0.2149], ["Si", 0.875, 0.625, 0.2149], ["Si", 0.0, 0.25, 0.1719], ["Si", 0.25, 0.0, 0.1719], ["Si", 0.0, 0.75, 0.1719], ["Si", 0.25, 0.5, 0.1719], ["Si", 0.5, 0.25, 0.1719], ["Si", 0.75, 0.0, 0.1719], ["Si", 0.5, 0.75, 0.1719], ["Si", 0.75, 0.5, 0.1719], ["Si", 0.125, 0.125, 0.1289], ["Si", 0.375, 0.375, 0.1289], ["Si", 0.125, 0.625, 0.1289], ["Si", 0.375, 0.875, 0.1289], ["Si", 0.625, 0.125, 0.1289], ["Si", 0.875, 0.375, 0.1289], ["Si", 0.625, 0.625, 0.1289], ["Si", 0.875, 0.875, 0.1289], ["Si", 0.0029, 0.9939, 0.0845], ["Si", 0.2545, 0.2475, 0.0861], ["Si", 0.9972, 0.4985, 0.0857], ["Si", 0.2539, 0.7481, 0.0845], ["Si", 0.5024, 0.9968, 0.0852], ["Si", 0.7564, 0.2469, 0.0849], ["Si", 0.5016, 0.4956, 0.0849], ["Si", 0.7551, 0.7473, 0.0852], ["Si", 0.1212, 0.3674, 0.0451], ["Si", 0.3824, 0.1261, 0.0419], ["Si", 0.1297, 0.8701, 0.0398], ["Si", 0.3778, 0.62, 0.0407], ["Si", 0.6324, 0.3722, 0.0419], ["Si", 0.881, 0.1197, 0.0405], ["Si", 0.6327, 0.8729, 0.0423], ["Si", 0.8755, 0.621, 0.04], ["Si", 0.0264, 0.2251, 0.9987], ["Si", 0.2406, 0.0194, 0.9998], ["Si", 0.0263, 0.7182, 0.9978], ["Si", 0.2279, 0.5016, 0.0021], ["Si", 0.5317, 0.2286, 0.9988], ["Si", 0.7409, 0.0111, 0.9976], ["Si", 0.5272, 0.731, 0.9999], ["Si", 0.7315, 0.5137, 0.9964], ["O", 0.4225, 0.37, 0.876], ["O", 0.8219, 0.8084, 0.8178], ["O", 0.5418, 0.1756, 0.6708], ["La", 0.0195, 0.2728, 0.502], ["La", 0.1717, 0.8502, 0.9071], ["La", 0.13, 0.7093, 0.6942], ["O", 0.0062, 0.9027, 0.7138], ["O", 0.5441, 0.8511, 0.6477], ["La", 0.8774, 0.6248, 0.7848], ["O", 0.9613, 0.8173, 0.5394], ["O", 0.416, 0.4161, 0.7077], ["O", 0.6309, 0.8537, 0.8729], ["La", 0.4995, 0.852, 0.7203], ["La", 0.5434, 0.3544, 0.6267], ["O", 0.3786, 0.5194, 0.8111], ["O", 0.7563, 0.3484, 0.6665], ["O", 0.6276, 0.1306, 0.4468], ["La", 0.3885, 0.6991, 0.6186], ["O", 0.0681, 0.7072, 0.7732], ["O", 0.1267, 0.6066, 0.9863], ["O", 0.982, 0.269, 0.9523], ["O", 0.3641, 0.0262, 0.7337], ["O", 0.3971, 0.0811, 0.8802], ["O", 0.2714, 0.4341, 0.959], ["La", 0.2684, 0.9966, 0.5138], ["O", 0.2754, 0.0538, 0.6392], ["O", 0.8666, 0.7021, 0.7049], ["La", 0.6447, 0.344, 0.8944], ["La", 0.1652, 0.0622, 0.7032], ["La", 0.6123, 0.5167, 0.7183], ["O", 0.4968, 0.8945, 0.7969], ["O", 0.8038, 0.2664, 0.4731], ["O", 0.9884, 0.7589, 0.9505], ["Si", 0.4204, 0.38, 0.8241], ["O", 0.4746, 0.972, 0.4791], ["O", 0.8481, 0.8934, 0.6501], ["La", 0.7258, 0.7102, 0.6172], ["La", 0.1934, 0.2266, 0.608], ["La", 0.4576, 0.2134, 0.7376], ["O", 0.7779, 0.963, 0.9506], ["O", 0.2041, 0.8606, 0.8357], ["O", 0.3349, 0.7467, 0.6934], ["La", 0.4246, 0.567, 0.9254], ["Si", 0.8669, 0.8528, 0.7001], ["La", 0.3286, 0.0215, 0.8147], ["O", 0.5973, 0.5637, 0.8809], ["O", 0.1714, 0.4987, 0.6964], ["O", 0.1466, 0.0748, 0.7772], ["O", 0.2628, 0.2638, 0.4781], ["O", 0.5982, 0.6773, 0.7609], ["O", 0.901, 0.581, 0.5992], ["O", 0.7597, 0.922, 0.7274], ["O", 0.7892, 0.4518, 0.7514], ["La", 0.2742, 0.2365, 0.9121], ["Si", 0.2829, 0.4079, 0.6833], ["O", 0.8924, 0.0994, 0.8206], ["O", 0.9679, 0.6211, 0.8617], ["La", 0.8641, 0.3725, 0.6026], ["O", 0.5835, 0.5733, 0.6489], ["O", 0.705, 0.0988, 0.6037], ["O", 0.2269, 0.2703, 0.6938], ["O", 0.1307, 0.6318, 0.4449], ["Si", 0.8785, 0.8803, 0.5029], ["La", 0.7782, 0.2754, 0.7945], ["O", 0.0284, 0.4414, 0.7811], ["La", 0.0806, 0.6298, 0.5617], ["La", 0.9679, 0.3874, 0.7105], ["La", 0.8263, 0.7723, 0.8955], ["La", 0.1712, 0.5898, 0.8261], ["O", 0.4191, 0.2287, 0.5731], ["O", 0.9761, 0.912, 0.8809], ["O", 0.7944, 0.9829, 0.5256], ["O", 0.2936, 0.6737, 0.8871], ["O", 0.4959, 0.2797, 0.9524], ["La", 0.3404, 0.4057, 0.5306], ["La", 0.5214, 0.6949, 0.8287], ["O", 0.329, 0.2725, 0.8047], ["O", 0.2944, 0.9785, 0.9543], ["O", 0.3768, 0.8898, 0.5612], ["O", 0.1666, 0.7021, 0.6212], ["La", 0.0175, 0.9156, 0.8027], ["O", 0.1455, 0.4016, 0.8691], ["O", 0.9717, 0.9499, 0.4691], ["O", 0.4791, 0.7793, 0.9546], ["O", 0.8559, 0.3338, 0.8681], ["O", 0.6814, 0.1284, 0.8765], ["O", 0.6517, 0.1437, 0.7558], ["O", 0.6239, 0.6397, 0.4468], ["O", 0.2724, 0.8048, 0.4748], ["La", 0.0918, 0.2575, 0.8137], ["O", 0.1244, 0.1354, 0.8743], ["O", 0.7771, 0.461, 0.9512], ["O", 0.3185, 0.4164, 0.6329], ["O", 0.1188, 0.1013, 0.5511], ["O", 0.9901, 0.1917, 0.6387], ["La", 0.9811, 0.4592, 0.9111], ["O", 0.8852, 0.2172, 0.5527], ["La", 0.7565, 0.1281, 0.6844], ["La", 0.4701, 0.7347, 0.5112], ["La", 0.4781, 0.0278, 0.6138], ["O", 0.3235, 0.608, 0.5503], ["O", 0.629, 0.1137, 0.9864], ["La", 0.542, 0.9891, 0.9192], ["O", 0.6214, 0.616, 0.9855], ["O", 0.1392, 0.128, 0.9862], ["O", 0.4621, 0.4968, 0.4779], ["O", 0.7933, 0.7856, 0.475], ["O", 0.5605, 0.3514, 0.8069], ["O", 0.1289, 0.3906, 0.5554], ["O", 0.5769, 0.7076, 0.5689], ["La", 0.6935, 0.9777, 0.8105], ["La", 0.9047, 0.1131, 0.8959], ["O", 0.6736, 0.3631, 0.5716], ["La", 0.6824, 0.1793, 0.5327], ["La", 0.922, 0.0281, 0.5892], ["O", 0.9139, 0.2143, 0.7364], ["O", 0.1214, 0.1148, 0.4434], ["O", 0.9873, 0.4772, 0.4811]]}, "structure_after_r2scan": {"lattice_angstrom": [[10.88, 0.0, 0.0], [0.0, 10.88, 0.0], [0.0, 0.0, 31.642]], "sites_fractional": [["Si", 0.0154, 0.0145, 0.4244], ["Si", 0.2267, 0.2266, 0.429], ["Si", 0.0229, 0.5282, 0.4333], ["Si", 0.2258, 0.7423, 0.4304], ["Si", 0.5208, 0.0242, 0.4336], ["Si", 0.7329, 0.2306, 0.4286], ["Si", 0.5211, 0.5333, 0.4319], ["Si", 0.7347, 0.7367, 0.43], ["Si", 0.1235, 0.3788, 0.3891], ["Si", 0.3767, 0.1241, 0.3886], ["Si", 0.1249, 0.8749, 0.3839], ["Si", 0.3754, 0.6334, 0.3888], ["Si", 0.6249, 0.3813, 0.3901], ["Si", 0.8713, 0.1255, 0.3849], ["Si", 0.6256, 0.8809, 0.3891], ["Si", 0.8762, 0.6248, 0.389], ["Si", 0.0007, 0.2534, 0.3441], ["Si", 0.2535, 0.0013, 0.3434], ["Si", 0.9964, 0.7489, 0.3434], ["Si", 0.2529, 0.5014, 0.3453], ["Si", 0.5001, 0.2541, 0.3454], ["Si", 0.7493, 0.998, 0.3432], ["Si", 0.5008, 0.7545, 0.3447], ["Si", 0.7515, 0.4999, 0.3449], ["Si", 0.125, 0.125, 0.3009], ["Si", 0.375, 0.375, 0.3009], ["Si", 0.125, 0.625, 0.3009], ["Si", 0.375, 0.875, 0.3009], ["Si", 0.625, 0.125, 0.3009], ["Si", 0.875, 0.375, 0.3009], ["Si", 0.625, 0.625, 0.3009], ["Si", 0.875, 0.875, 0.3009], ["Si", 0.0, 0.0, 0.2579], ["Si", 0.25, 0.25, 0.2579], ["Si", 0.0, 0.5, 0.2579], ["Si", 0.25, 0.75, 0.2579], ["Si", 0.5, 0.0, 0.2579], ["Si", 0.75, 0.25, 0.2579], ["Si", 0.5, 0.5, 0.2579], ["Si", 0.75, 0.75, 0.2579], ["Si", 0.125, 0.375, 0.2149], ["Si", 0.375, 0.125, 0.2149], ["Si", 0.125, 0.875, 0.2149], ["Si", 0.375, 0.625, 0.2149], ["Si", 0.625, 0.375, 0.2149], ["Si", 0.875, 0.125, 0.2149], ["Si", 0.625, 0.875, 0.2149], ["Si", 0.875, 0.625, 0.2149], ["Si", 0.0, 0.25, 0.1719], ["Si", 0.25, 0.0, 0.1719], ["Si", 0.0, 0.75, 0.1719], ["Si", 0.25, 0.5, 0.1719], ["Si", 0.5, 0.25, 0.1719], ["Si", 0.75, 0.0, 0.1719], ["Si", 0.5, 0.75, 0.1719], ["Si", 0.75, 0.5, 0.1719], ["Si", 0.125, 0.125, 0.1289], ["Si", 0.375, 0.375, 0.1289], ["Si", 0.125, 0.625, 0.1289], ["Si", 0.375, 0.875, 0.1289], ["Si", 0.625, 0.125, 0.1289], ["Si", 0.875, 0.375, 0.1289], ["Si", 0.625, 0.625, 0.1289], ["Si", 0.875, 0.875, 0.1289], ["Si", 0.0016, 0.9956, 0.0844], ["Si", 0.2524, 0.2489, 0.0867], ["Si", 0.9964, 0.4996, 0.086], ["Si", 0.2513, 0.7504, 0.0847], ["Si", 0.5013, 0.9978, 0.086], ["Si", 0.7534, 0.249, 0.0848], ["Si", 0.4993, 0.4977, 0.0853], ["Si", 0.7539, 0.7477, 0.0857], ["Si", 0.121, 0.3698, 0.0456], ["Si", 0.3784, 0.126, 0.0434], ["Si", 0.1258, 0.8709, 0.0392], ["Si", 0.3748, 0.6224, 0.0417], ["Si", 0.6263, 0.3743, 0.0418], ["Si", 0.8789, 0.1223, 0.0409], ["Si", 0.6301, 0.8736, 0.0436], ["Si", 0.873, 0.6213, 0.0404], ["Si", 0.0235, 0.2305, 0.9993], ["Si", 0.2366, 0.0231, 0.0005], ["Si", 0.0216, 0.718, 0.9972], ["Si", 0.227, 0.5051, 0.0028], ["Si", 0.5242, 0.2271, 0.9999], ["Si", 0.7367, 0.0118, 0.9992], ["Si", 0.5223, 0.7338, 0.0014], ["Si", 0.7253, 0.5174, 0.9973], ["O", 0.4118, 0.3805, 0.8789], ["O", 0.7834, 0.8111, 0.8188], ["O", 0.5264, 0.1813, 0.6721], ["La", 0.0128, 0.278, 0.5018], ["La", 0.1464, 0.8754, 0.9067], ["La", 0.1224, 0.7253, 0.6942], ["O", 0.9907, 0.9161, 0.7125], ["O", 0.5331, 0.861, 0.6475], ["La", 0.8616, 0.6367, 0.7837], ["O", 0.9558, 0.8233, 0.5396], ["O", 0.4037, 0.428, 0.7077], ["O", 0.6087, 0.8679, 0.8767], ["La", 0.4906, 0.8684, 0.7205], ["La", 0.5273, 0.3572, 0.6261], ["O", 0.3676, 0.5392, 0.8177], ["O", 0.7353, 0.3599, 0.6658], ["O", 0.622, 0.1345, 0.445], ["La", 0.3823, 0.7073, 0.6186], ["O", 0.0498, 0.7194, 0.7725], ["O", 0.1218, 0.6061, 0.9869], ["O", 0.9816, 0.2782, 0.953], ["O", 0.3466, 0.0404, 0.7357], ["O", 0.3825, 0.0855, 0.8791], ["O", 0.277, 0.4412, 0.9599], ["La", 0.2579, 0.006, 0.5132], ["O", 0.2576, 0.0662, 0.6404], ["O", 0.8519, 0.7141, 0.7022], ["La", 0.6311, 0.356, 0.8963], ["La", 0.1453, 0.0801, 0.704], ["La", 0.6043, 0.5287, 0.7131], ["O", 0.4805, 0.8998, 0.7976], ["O", 0.7986, 0.2682, 0.4721], ["O", 0.979, 0.7559, 0.9499], ["Si", 0.4094, 0.3966, 0.8271], ["O", 0.4703, 0.9767, 0.4787], ["O", 0.8383, 0.9046, 0.6473], ["La", 0.7198, 0.7221, 0.615], ["La", 0.1811, 0.2391, 0.6081], ["La", 0.4423, 0.2265, 0.739], ["O", 0.7699, 0.9659, 0.9518], ["O", 0.1767, 0.8678, 0.8349], ["O", 0.327, 0.7572, 0.6941], ["La", 0.4048, 0.5889, 0.9221], ["Si", 0.8531, 0.8644, 0.6976], ["La", 0.3086, 0.0242, 0.8147], ["O", 0.5912, 0.5781, 0.8822], ["O", 0.1604, 0.5151, 0.6972], ["O", 0.1257, 0.086, 0.7784], ["O", 0.2602, 0.2647, 0.4775], ["O", 0.5886, 0.6885, 0.7562], ["O", 0.8925, 0.5856, 0.5986], ["O", 0.7446, 0.9342, 0.7238], ["O", 0.7746, 0.4637, 0.7498], ["La", 0.2636, 0.2443, 0.9132], ["Si", 0.2701, 0.4227, 0.6835], ["O", 0.8719, 0.1109, 0.8213], ["O", 0.9472, 0.6305, 0.8605], ["La", 0.8434, 0.3797, 0.6019], ["O", 0.5716, 0.5824, 0.6439], ["O", 0.6908, 0.1114, 0.6026], ["O", 0.2089, 0.287, 0.6938], ["O", 0.1288, 0.6328, 0.4431], ["Si", 0.8757, 0.8865, 0.5025], ["La", 0.7667, 0.2914, 0.7944], ["O", 0.0084, 0.4469, 0.781], ["La", 0.0745, 0.6354, 0.5627], ["La", 0.958, 0.3987, 0.7102], ["La", 0.8035, 0.7777, 0.8969], ["La", 0.1558, 0.6143, 0.8282], ["O", 0.3998, 0.2333, 0.5737], ["O", 0.9474, 0.9227, 0.8804], ["O", 0.7908, 0.9905, 0.5241], ["O", 0.2567, 0.6927, 0.8914], ["O", 0.4849, 0.2616, 0.9519], ["La", 0.335, 0.4125, 0.5295], ["La", 0.5314, 0.7038, 0.8256], ["O", 0.3173, 0.2915, 0.8063], ["O", 0.2902, 0.9876, 0.9544], ["O", 0.3649, 0.8999, 0.5609], ["O", 0.1588, 0.7116, 0.6213], ["La", 0.9913, 0.931, 0.8021], ["O", 0.1339, 0.414, 0.8708], ["O", 0.9726, 0.9541, 0.4693], ["O", 0.4698, 0.7864, 0.9573], ["O", 0.844, 0.3432, 0.8692], ["O", 0.6669, 0.1408, 0.8794], ["O", 0.6348, 0.1565, 0.7586], ["O", 0.6219, 0.6442, 0.4459], ["O", 0.2652, 0.8105, 0.4738], ["La", 0.0818, 0.2727, 0.8158], ["O", 0.1114, 0.1382, 0.8763], ["O", 0.7679, 0.4645, 0.9518], ["O", 0.3046, 0.4304, 0.6331], ["O", 0.1081, 0.1105, 0.5505], ["O", 0.9742, 0.2024, 0.6387], ["La", 0.9693, 0.4726, 0.9114], ["O", 0.8739, 0.2277, 0.5522], ["La", 0.7422, 0.1383, 0.6845], ["La", 0.4626, 0.7438, 0.5103], ["La", 0.4614, 0.0349, 0.614], ["O", 0.3204, 0.6145, 0.5501], ["O", 0.6256, 0.115, 0.9901], ["La", 0.521, 0.0008, 0.9236], ["O", 0.6202, 0.6237, 0.9861], ["O", 0.1353, 0.1321, 0.9871], ["O", 0.4591, 0.502, 0.4769], ["O", 0.7931, 0.7909, 0.4739], ["O", 0.5507, 0.3714, 0.8104], ["O", 0.1225, 0.3996, 0.5538], ["O", 0.5734, 0.7293, 0.5669], ["La", 0.6688, 0.9979, 0.8173], ["La", 0.8875, 0.1266, 0.8971], ["O", 0.6526, 0.3683, 0.5695], ["La", 0.6726, 0.1834, 0.5315], ["La", 0.9131, 0.0388, 0.5884], ["O", 0.9, 0.2243, 0.7342], ["O", 0.1173, 0.1195, 0.4419], ["O", 0.9804, 0.4797, 0.4785]]}, "definitions": "The barrier for holes is the channel's valence edge less the insulator's, and that for electrons is the insulator's conduction edge less the channel's. By our own rule, the glass's valence edge passes over one filled level for every 20 anions, which in oxides usually puts it 0.2 to 0.7 eV under the highest, and with nitrogen can put it further. Its conduction edge passes over up to as many empty levels that are spread over fewer than ten atoms.", "run_times": ["r²SCAN and HSE06 on the channel's crystal in our DFT code (8 atoms): 26 s on 16 vCPUs (Intel Xeon).", "melt, quench and vibrations of the glass with PET-MAD, 6 runs (97 atoms): 786 to 857 s each on 4 vCPUs (Intel Xeon).", "r²SCAN relaxation of the glass in our DFT code, 6 runs (97 atoms): 129 to 767 s each on 16 vCPUs (AMD EPYC, Intel Xeon).", "levels of the glass in our DFT code, once with HSE06 and twice with dielectric-dependent PBE0, 6 runs (97 atoms): 252 to 488 s each on 16 vCPUs (AMD EPYC, Intel Xeon).", "melt and quench of the insulator on the channel with PET-MAD, 10 runs (206 atoms): 1,014 to 1,780 s each on 16 vCPUs (AMD EPYC).", "r²SCAN relaxation of the stack in our DFT code, 10 runs (206 atoms): 138 to 245 s each on 16 vCPUs (AMD EPYC, Intel Xeon)."]}